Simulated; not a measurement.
{"formula": "Y2In9Sn", "space_group": "P4/mmm", "property": "relaxed structure and formation energy", "method": {"name": "r²SCAN", "program": "dft", "known_error": "On alloys and other crystals with few anions or none in our tests, it missed measured formation enthalpies by 0.05 eV per atom and volumes by 1.5% on average. Its competing phases and elements may have used any of our builds. Put on one zero, their energies agreed within 0.13 meV per atom in nine of ten, but about one magnetic run in fifty ended in another state."}, "notes": ["A learned potential took the relaxation's first steps, and DFT finished it. No distortion of lower symmetry was looked for, except any that an order of spins or orbitals brings, so the crystal may be unstable against one.", "The values with spin–orbit coupling rest on a further run, with no atom moved. All the others leave it out.", "The hull is built from a list of measured and predicted phases of these elements, in the same method. Most of those were relaxed by a learned potential and then loosely by DFT, which in a few left the potential's cell as it was.", "In our tests the cohesive energies of 22 transition metals missed by 0.4 eV per atom on average, and a compound carries its elements' errors in proportion.", "The states at the Fermi level are averaged over about 0.1 eV.", "A label such as In1 counts that element's sites, in the structure's order.", "The formation energy is relative to hcp Y (ferromagnetic in r²SCAN, unlike the real metal; the moments lower that metal by about 40 meV per Y atom), tetragonal In and grey Sn.", "Our list of phases has no other structure of this formula, so none was compared.", "r²SCAN puts grey tin, the reference for Sn, about 0.1 eV per atom too far below white tin, the metal (against the real difference in Mehl et al., arXiv:2010.07168). So a metal's formation energy can be about 0.1 eV too high for each Sn atom, as our fit to measured intermetallics also finds, with a wide scatter. That changes its energy above the hull only where elemental Sn is a competing phase."], "caution": "Some of these results are doubtful; see the notes after them.", "structure": {"cell": {"a": 4.636, "c": 14.115}, "sites": [["Y", "2g", 0, 0, 0.3392], ["In", "1c", 0.5, 0.5, 0], ["In", "2e", 0, 0.5, 0.5], ["In", "2h", 0.5, 0.5, 0.3364], ["In", "4i", 0, 0.5, 0.1695], ["Sn", "1a", 0, 0, 0]], "relaxed_in": "r²SCAN", "before_relaxation": {"source": "a calculated one from the Alexandria database", "space_group": "P4/mmm", "cell": {"a": 4.639, "c": 14.408}, "sites": [["Y", "2g", 0, 0, 0.3395], ["In", "1c", 0.5, 0.5, 0], ["In", "2e", 0, 0.5, 0.5], ["In", "2h", 0.5, 0.5, 0.3371], ["In", "4i", 0, 0.5, 0.1705], ["Sn", "1a", 0, 0, 0]]}}, "values": {"formation_energy_eV_per_atom": -0.293, "energy_above_hull_meV_per_atom": 59, "cohesive_energy_eV_per_atom": 3.05, "band_gap_eV": 0.0, "states_at_fermi_level_per_eV_per_atom": 0.46, "unenhanced_sommerfeld_coefficient_mJ_per_K2_per_mol_of_atoms": 1.08, "density_g_per_cm3": 7.28, "volume_Å3_per_atom": 25.28, "magnetic_order": "none", "formation_energy_with_spin_orbit_eV_per_atom": -0.295, "band_gap_with_spin_orbit_eV": 0.0, "states_at_fermi_level_with_spin_orbit_per_eV_per_atom": 0.46, "dimensions_of_bonding": 3, "is_polar": false, "nearest_neighbours_Å": {"Y–In": 3.24, "In–In": 3.27, "In–Sn": 3.28}, "neighbours": {"Y": "12 In (4 at 3.24, 4 at 3.28 and 4 at 3.33 Å) [cuboctahedron]", "In1": "4 Sn at 3.28 Å and 8 In at 3.33 Å [cuboctahedron]", "In2": "4 Y at 3.24 Å and 8 In (4 at 3.27 and 4 at 3.28 Å) [cuboctahedron]", "In3": "8 In (4 at 3.27 and 4 at 3.30 Å) and 4 Y at 3.28 Å [cuboctahedron]", "In4": "8 In (4 at 3.28, 2 at 3.30 and 2 at 3.33 Å), 2 Sn at 3.33 Å and 2 Y at 3.33 Å [cuboctahedron]", "Sn": "12 In (4 at 3.28 and 8 at 3.33 Å) [cuboctahedron]"}, "lowest_mixture_of_other_formulas": [{"formula": "YIn3", "space_group": "Pm-3m", "share_of_atoms": 0.667, "formation_energy_eV_per_atom": -0.528, "structure_is_from": "the Materials Project"}, {"formula": "In", "share_of_atoms": 0.25}, {"formula": "Sn", "share_of_atoms": 0.083}], "energy_above_that_mixture_meV_per_atom": 59}, "notes_on_the_results": {"notes": ["In a separate calculation of its elastic constants at 0 K, a strain lowered the structure's energy, so it came out mechanically unstable. These values are for it undistorted.", "No lower state came from starting with parallel or opposed spins."]}, "run_times": {"relaxation_and_ground_state": ["The learned potential PET-MAD, first guess at the structure, which DFT may not use (12 atoms): 13 s on 4 vCPUs (AMD EPYC).", "r²SCAN single point, 5 runs (12 atoms): from 11 s (128 k-points, light settings) to 23 s (128 k-points, spin-polarised, light settings) on 4 vCPUs (AMD EPYC), summing to 81 s.", "r²SCAN single point, 4 runs (24 atoms, 64 k-points, spin-polarised, light settings): 11 to 14 s each on 16 vCPUs (AMD EPYC), summing to 48 s.", "r²SCAN relaxation, 2 runs (12 atoms): 13 s (128 k-points, 6 steps) and 17 s (288 k-points, 4 steps) on 16 vCPUs (AMD EPYC).", "r²SCAN single point with band energies (12 atoms, 144 k-points, bands at 102 k-points): 11 s on 16 vCPUs (AMD EPYC).", "r²SCAN single point with density of states (12 atoms, 98 k-points, 784-point k-mesh for the density of states): 11 s on 16 vCPUs (AMD EPYC).", "r²SCAN+SOC single point with density of states (12 atoms, 98 k-points, 784-point k-mesh for the density of states): 27 s on 16 vCPUs (AMD EPYC).", "Together these used 40 vCPU-minutes."]}}